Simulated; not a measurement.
{"material": "amorphous Ta₂O₅ on GaN", "family": "amorphous insulators on GaN and silicon carbide", "design": {"channel": "GaN", "host": "Ta", "guest": null, "share": 0.2, "nitrogen": 0}, "what": "one periodic stack of amorphous Ta₂O₅ and GaN(0001), with two interfaces", "formula": "Ga120Ta30H18N120O84", "method": "Quenched from the melt with the learned potential PET-MAD, and partly relaxed in r²SCAN with the channel's inner planes held. The barriers use this stack's line-up, HSE06 edges for the channel, and dielectric-dependent PBE0 edges for the vibrating glass. The channel is two mirrored halves, whose backs are capped with hydrogen and face each other across a gap.", "check_against_measurements": {"summary": "Barriers for holes were compared with 18 photoemission values from three groups, mostly of simple oxides on GaN. A change of insulator within one group's values was 0.63 eV off, against 1.03 eV for predicting no change, but among the metal oxides alone it was hardly better than predicting no change. Barriers for electrons failed the same check (1.6 eV off, no better than no change), and oxynitrides, the interface's own dipole and the other properties are unchecked.", "properties": {"barrier for holes": {"bar": "missed, with an error in a change of 0.63 eV, where 0.5 was allowed and predicting no change gives 1.03", "least_change_taken_as_resolved": "0.65 eV"}}, "failed": {"barrier for electrons": "an error in a change of 1.63 eV, against a bar of 0.50 and 1.60 for predicting no change"}}, "caveats": ["The hybrid's gaps of these glasses can miss those of real films by about 2 eV either way. Silica's is 9.9 eV against a measured 8.9 (Afanas'ev and Stesmans, 2000), and MgO's barriers on GaN are 2.3 eV for holes and 0.1 for electrons, against a measured 1.2 and 2.8 (Supardan and colleagues, 2019)."], "caution": "Some of these results are doubtful; see the notes after them.", "against_photoemission": "In this design's mean, the insulator's conduction edge over the channel's valence edge is 0.82 eV above one group's measured value, and the barrier for holes is 0.46 eV above one group's measured value.", "quench_ps": 13.8, "barriers_ev": {"electrons": 1.635, "holes": 0.89}, "r2scan_gap_at_one_k_point_ev": 2.366, "largest_force_left_ev_angstrom": 0.206, "structure_from_learned_potential": {"lattice_angstrom": [[9.567, 5.524, 0.0], [-9.567, 5.524, 0.0], [0.0, 0.0, 45.993]], "sites_fractional": [["Ga", 0.998, 0.4977, 0.6106], ["Ga", 0.1656, 0.8342, 0.6091], ["Ga", 0.9966, 0.9979, 0.6052], ["Ga", 0.1621, 0.3276, 0.6119], ["Ga", 0.3278, 0.6619, 0.612], ["Ga", 0.3336, 0.1645, 0.6087], ["Ga", 0.5028, 0.4989, 0.6091], ["Ga", 0.658, 0.827, 0.6078], ["Ga", 0.4987, 0.9984, 0.6101], ["Ga", 0.6676, 0.3326, 0.6079], ["Ga", 0.8324, 0.6671, 0.6092], ["Ga", 0.8332, 0.1626, 0.6108], ["N", 0.1643, 0.6661, 0.5966], ["N", 0.3341, 0.9993, 0.5957], ["N", 0.1686, 0.1676, 0.5957], ["N", 0.3315, 0.4958, 0.5978], ["N", 0.4909, 0.8288, 0.5964], ["N", 0.4994, 0.3312, 0.5951], ["N", 0.6658, 0.6644, 0.5946], ["N", 0.8245, 0.995, 0.5949], ["N", 0.6673, 0.1638, 0.596], ["N", 0.8342, 0.5012, 0.5962], ["N", 0.9986, 0.8312, 0.595], ["N", 0.9981, 0.3294, 0.5965], ["Ga", 0.1667, 0.6665, 0.5541], ["Ga", 0.3339, 0.0, 0.5534], ["Ga", 0.1681, 0.1685, 0.5532], ["Ga", 0.3329, 0.4994, 0.5545], ["Ga", 0.4979, 0.8324, 0.5538], ["Ga", 0.5, 0.3333, 0.5531], ["Ga", 0.6667, 0.6661, 0.5529], ["Ga", 0.8312, 0.9998, 0.5528], ["Ga", 0.667, 0.1659, 0.5536], ["Ga", 0.8341, 0.5005, 0.5536], ["Ga", 0.9999, 0.8323, 0.5528], ["Ga", 0.9998, 0.3326, 0.554], ["N", 0.0, 0.5, 0.5397], ["N", 0.1667, 0.8333, 0.5397], ["N", 0.0, 0.0, 0.5397], ["N", 0.1667, 0.3333, 0.5397], ["N", 0.3333, 0.6667, 0.5397], ["N", 0.3333, 0.1667, 0.5397], ["N", 0.5, 0.5, 0.5397], ["N", 0.6667, 0.8333, 0.5397], ["N", 0.5, 0.0, 0.5397], ["N", 0.6667, 0.3333, 0.5397], ["N", 0.8333, 0.6667, 0.5397], ["N", 0.8333, 0.1667, 0.5397], ["Ga", 0.0, 0.5, 0.4971], ["Ga", 0.1667, 0.8333, 0.4971], ["Ga", 0.0, 0.0, 0.4971], ["Ga", 0.1667, 0.3333, 0.4971], ["Ga", 0.3333, 0.6667, 0.4971], ["Ga", 0.3333, 0.1667, 0.4971], ["Ga", 0.5, 0.5, 0.4971], ["Ga", 0.6667, 0.8333, 0.4971], ["Ga", 0.5, 0.0, 0.4971], ["Ga", 0.6667, 0.3333, 0.4971], ["Ga", 0.8333, 0.6667, 0.4971], ["Ga", 0.8333, 0.1667, 0.4971], ["N", 0.1667, 0.6667, 0.4832], ["N", 0.3333, 1.0, 0.4832], ["N", 0.1667, 0.1667, 0.4832], ["N", 0.3333, 0.5, 0.4832], ["N", 0.5, 0.8333, 0.4832], ["N", 0.5, 0.3333, 0.4832], ["N", 0.6667, 0.6667, 0.4832], ["N", 0.8333, 1.0, 0.4832], ["N", 0.6667, 0.1667, 0.4832], ["N", 0.8333, 0.5, 0.4832], ["N", 0.0, 0.8333, 0.4832], ["N", 1.0, 0.3333, 0.4832], ["Ga", 0.1667, 0.6667, 0.4406], ["Ga", 0.3333, 1.0, 0.4406], ["Ga", 0.1667, 0.1667, 0.4406], ["Ga", 0.3333, 0.5, 0.4406], ["Ga", 0.5, 0.8333, 0.4406], ["Ga", 0.5, 0.3333, 0.4406], ["Ga", 0.6667, 0.6667, 0.4406], ["Ga", 0.8333, 1.0, 0.4406], ["Ga", 0.6667, 0.1667, 0.4406], ["Ga", 0.8333, 0.5, 0.4406], ["Ga", 0.0, 0.8333, 0.4406], ["Ga", 1.0, 0.3333, 0.4406], ["N", 0.0, 0.5, 0.4267], ["N", 0.1667, 0.8333, 0.4267], ["N", 0.0, 0.0, 0.4267], ["N", 0.1667, 0.3333, 0.4267], ["N", 0.3333, 0.6667, 0.4267], ["N", 0.3333, 0.1667, 0.4267], ["N", 0.5, 0.5, 0.4267], ["N", 0.6667, 0.8333, 0.4267], ["N", 0.5, 0.0, 0.4267], ["N", 0.6667, 0.3333, 0.4267], ["N", 0.8333, 0.6667, 0.4267], ["N", 0.8333, 0.1667, 0.4267], ["Ga", 0.0, 0.5, 0.3842], ["Ga", 0.1667, 0.8333, 0.3842], ["Ga", 0.0, 0.0, 0.3842], ["Ga", 0.1667, 0.3333, 0.3842], ["Ga", 0.3333, 0.6667, 0.3842], ["Ga", 0.3333, 0.1667, 0.3842], ["Ga", 0.5, 0.5, 0.3842], ["Ga", 0.6667, 0.8333, 0.3842], ["Ga", 0.5, 0.0, 0.3842], ["Ga", 0.6667, 0.3333, 0.3842], ["Ga", 0.8333, 0.6667, 0.3842], ["Ga", 0.8333, 0.1667, 0.3842], ["N", 0.1667, 0.6667, 0.3702], ["N", 0.3333, 1.0, 0.3702], ["N", 0.1667, 0.1667, 0.3702], ["N", 0.3333, 0.5, 0.3702], ["N", 0.5, 0.8333, 0.3702], ["N", 0.5, 0.3333, 0.3702], ["N", 0.6667, 0.6667, 0.3702], ["N", 0.8333, 1.0, 0.3702], ["N", 0.6667, 0.1667, 0.3702], ["N", 0.8333, 0.5, 0.3702], ["N", 0.0, 0.8333, 0.3702], ["N", 1.0, 0.3333, 0.3702], ["H", 0.3333, 1.0, 0.3481], ["H", 0.1667, 0.1667, 0.3481], ["H", 0.3333, 0.5, 0.3481], ["H", 0.5, 0.8333, 0.3481], ["H", 0.6667, 0.6667, 0.3481], ["H", 0.6667, 0.1667, 0.3481], ["H", 0.8333, 0.5, 0.3481], ["H", 0.0, 0.8333, 0.3481], ["H", 1.0, 0.3333, 0.3481], ["Ga", 0.0015, 0.5009, 0.0036], ["Ga", 0.1616, 0.8316, 0.001], ["Ga", 0.0017, 0.0083, 0.9995], ["Ga", 0.1689, 0.3385, 0.9997], ["Ga", 0.3294, 0.6683, 0.0007], ["Ga", 0.3364, 0.1744, 0.001], ["Ga", 0.502, 0.5083, 0.9987], ["Ga", 0.6634, 0.8371, 0.0029], ["Ga", 0.4981, 0.0017, 0.0009], ["Ga", 0.6718, 0.3408, 0.0016], ["Ga", 0.8313, 0.6752, 0.9991], ["Ga", 0.8339, 0.1691, 0.9996], ["N", 0.1658, 0.6689, 0.016], ["N", 0.3296, 0.0018, 0.0135], ["N", 0.1696, 0.1723, 0.0139], ["N", 0.3354, 0.504, 0.014], ["N", 0.4942, 0.8356, 0.0147], ["N", 0.5047, 0.343, 0.014], ["N", 0.6647, 0.6696, 0.015], ["N", 0.8337, 0.004, 0.0142], ["N", 0.6672, 0.1692, 0.0141], ["N", 0.836, 0.5096, 0.0139], ["N", 0.9983, 0.8401, 0.0133], ["N", 0.0007, 0.332, 0.0149], ["Ga", 0.1673, 0.6672, 0.0574], ["Ga", 0.3327, 0.0, 0.0563], ["Ga", 0.167, 0.1675, 0.0563], ["Ga", 0.3341, 0.5004, 0.0562], ["Ga", 0.4987, 0.8333, 0.0569], ["Ga", 0.5008, 0.3354, 0.0564], ["Ga", 0.666, 0.666, 0.0567], ["Ga", 0.834, 0.001, 0.0565], ["Ga", 0.6672, 0.1667, 0.0565], ["Ga", 0.8336, 0.5019, 0.0566], ["Ga", 0.9994, 0.8342, 0.056], ["Ga", 0.0004, 0.3323, 0.0568], ["N", 0.0, 0.5, 0.0704], ["N", 0.1667, 0.8333, 0.0704], ["N", 0.0, 0.0, 0.0704], ["N", 0.1667, 0.3333, 0.0704], ["N", 0.3333, 0.6667, 0.0704], ["N", 0.3333, 0.1667, 0.0704], ["N", 0.5, 0.5, 0.0704], ["N", 0.6667, 0.8333, 0.0704], ["N", 0.5, 0.0, 0.0704], ["N", 0.6667, 0.3333, 0.0704], ["N", 0.8333, 0.6667, 0.0704], ["N", 0.8333, 0.1667, 0.0704], ["Ga", 0.0, 0.5, 0.1129], ["Ga", 0.1667, 0.8333, 0.1129], ["Ga", 0.0, 0.0, 0.1129], ["Ga", 0.1667, 0.3333, 0.1129], ["Ga", 0.3333, 0.6667, 0.1129], ["Ga", 0.3333, 0.1667, 0.1129], ["Ga", 0.5, 0.5, 0.1129], ["Ga", 0.6667, 0.8333, 0.1129], ["Ga", 0.5, 0.0, 0.1129], ["Ga", 0.6667, 0.3333, 0.1129], ["Ga", 0.8333, 0.6667, 0.1129], ["Ga", 0.8333, 0.1667, 0.1129], ["N", 0.1667, 0.6667, 0.1269], ["N", 0.3333, 1.0, 0.1269], ["N", 0.1667, 0.1667, 0.1269], ["N", 0.3333, 0.5, 0.1269], ["N", 0.5, 0.8333, 0.1269], ["N", 0.5, 0.3333, 0.1269], ["N", 0.6667, 0.6667, 0.1269], ["N", 0.8333, 1.0, 0.1269], ["N", 0.6667, 0.1667, 0.1269], ["N", 0.8333, 0.5, 0.1269], ["N", 0.0, 0.8333, 0.1269], ["N", 1.0, 0.3333, 0.1269], ["Ga", 0.1667, 0.6667, 0.1694], ["Ga", 0.3333, 1.0, 0.1694], ["Ga", 0.1667, 0.1667, 0.1694], ["Ga", 0.3333, 0.5, 0.1694], ["Ga", 0.5, 0.8333, 0.1694], ["Ga", 0.5, 0.3333, 0.1694], ["Ga", 0.6667, 0.6667, 0.1694], ["Ga", 0.8333, 1.0, 0.1694], ["Ga", 0.6667, 0.1667, 0.1694], ["Ga", 0.8333, 0.5, 0.1694], ["Ga", 0.0, 0.8333, 0.1694], ["Ga", 1.0, 0.3333, 0.1694], ["N", 0.0, 0.5, 0.1833], ["N", 0.1667, 0.8333, 0.1833], ["N", 0.0, 0.0, 0.1833], ["N", 0.1667, 0.3333, 0.1833], ["N", 0.3333, 0.6667, 0.1833], ["N", 0.3333, 0.1667, 0.1833], ["N", 0.5, 0.5, 0.1833], ["N", 0.6667, 0.8333, 0.1833], ["N", 0.5, 0.0, 0.1833], ["N", 0.6667, 0.3333, 0.1833], ["N", 0.8333, 0.6667, 0.1833], ["N", 0.8333, 0.1667, 0.1833], ["Ga", 0.0, 0.5, 0.2259], ["Ga", 0.1667, 0.8333, 0.2259], ["Ga", 0.0, 0.0, 0.2259], ["Ga", 0.1667, 0.3333, 0.2259], ["Ga", 0.3333, 0.6667, 0.2259], ["Ga", 0.3333, 0.1667, 0.2259], ["Ga", 0.5, 0.5, 0.2259], ["Ga", 0.6667, 0.8333, 0.2259], ["Ga", 0.5, 0.0, 0.2259], ["Ga", 0.6667, 0.3333, 0.2259], ["Ga", 0.8333, 0.6667, 0.2259], ["Ga", 0.8333, 0.1667, 0.2259], ["N", 0.1667, 0.6667, 0.2398], ["N", 0.3333, 1.0, 0.2398], ["N", 0.1667, 0.1667, 0.2398], ["N", 0.3333, 0.5, 0.2398], ["N", 0.5, 0.8333, 0.2398], ["N", 0.5, 0.3333, 0.2398], ["N", 0.6667, 0.6667, 0.2398], ["N", 0.8333, 1.0, 0.2398], ["N", 0.6667, 0.1667, 0.2398], ["N", 0.8333, 0.5, 0.2398], ["N", 0.0, 0.8333, 0.2398], ["N", 1.0, 0.3333, 0.2398], ["H", 0.3333, 1.0, 0.262], ["H", 0.1667, 0.1667, 0.262], ["H", 0.3333, 0.5, 0.262], ["H", 0.5, 0.8333, 0.262], ["H", 0.6667, 0.6667, 0.262], ["H", 0.6667, 0.1667, 0.262], ["H", 0.8333, 0.5, 0.262], ["H", 0.0, 0.8333, 0.262], ["H", 1.0, 0.3333, 0.262], ["O", 0.7398, 0.6727, 0.9007], ["Ta", 0.558, 0.1413, 0.8779], ["Ta", 0.8564, 0.1998, 0.739], ["O", 0.0002, 0.475, 0.964], ["O", 0.0446, 0.7821, 0.7036], ["O", 0.2817, 0.8446, 0.7821], ["Ta", 0.9378, 0.1041, 0.93], ["O", 0.3112, 0.6163, 0.8079], ["O", 0.6624, 0.3189, 0.6479], ["O", 0.0191, 0.4732, 0.7056], ["O", 0.9477, 0.8882, 0.8541], ["O", 0.5079, 0.6055, 0.7503], ["O", 0.8495, 0.1841, 0.959], ["Ta", 0.6595, 0.1597, 0.6708], ["O", 0.2196, 0.8921, 0.8388], ["O", 0.8387, 0.6234, 0.8405], ["O", 0.8258, 0.6888, 0.6493], ["O", 0.5777, 0.712, 0.8015], ["Ta", 0.8624, 0.3545, 0.9334], ["O", 0.1177, 0.7694, 0.9632], ["O", 0.5686, 0.2408, 0.6955], ["Ta", 0.5816, 0.2495, 0.7626], ["O", 0.3275, 0.9617, 0.7058], ["Ta", 0.5126, 0.1772, 0.9425], ["O", 0.6867, 0.3319, 0.9612], ["O", 0.3662, 0.3197, 0.6991], ["O", 0.3296, 0.7241, 0.8597], ["O", 0.4951, 0.6846, 0.9145], ["O", 0.4256, 0.0862, 0.7523], ["Ta", 0.422, 0.5447, 0.8232], ["O", 0.9843, 0.2617, 0.772], ["O", 0.8194, 0.5729, 0.7206], ["Ta", 0.9201, 0.606, 0.8046], ["O", 0.9621, 0.5368, 0.9161], ["O", 0.0897, 0.6307, 0.8208], ["O", 0.3845, 0.208, 0.962], ["O", 0.503, 0.8512, 0.7493], ["O", 0.4923, 0.0208, 0.9605], ["O", 0.7106, 0.1114, 0.7047], ["Ta", 0.328, 0.4886, 0.9339], ["O", 0.7676, 0.02, 0.7497], ["O", 0.1723, 0.8735, 0.648], ["Ta", 0.4904, 0.3237, 0.6715], ["O", 0.6407, 0.1517, 0.7904], ["O", 0.7704, 0.9641, 0.8001], ["O", 0.279, 0.5079, 0.7053], ["O", 0.6423, 0.8364, 0.9639], ["O", 0.1104, 0.0867, 0.7968], ["O", 0.0068, 0.4872, 0.6498], ["Ta", 0.6798, 0.7339, 0.937], ["O", 0.0055, 0.8125, 0.8016], ["O", 0.8237, 0.1539, 0.6523], ["Ta", 0.6493, 0.8309, 0.7689], ["Ta", 0.6958, 0.7082, 0.6708], ["O", 0.3351, 0.3774, 0.8036], ["O", 0.356, 0.1782, 0.6495], ["O", 0.491, 0.8906, 0.8193], ["O", 0.3119, 0.4631, 0.8566], ["O", 0.0589, 0.1432, 0.8974], ["O", 0.4244, 0.1342, 0.9053], ["O", 0.1018, 0.0592, 0.6931], ["O", 0.6, 0.5816, 0.7012], ["O", 0.8393, 0.4089, 0.8123], ["Ta", 0.1461, 0.4781, 0.6724], ["O", 0.6082, 0.7712, 0.6462], ["O", 0.2336, 0.3311, 0.7544], ["O", 0.4753, 0.1118, 0.8424], ["Ta", 0.3707, 0.4447, 0.7291], ["Ta", 0.0118, 0.6139, 0.7259], ["O", 0.9848, 0.0292, 0.6431], ["O", 0.2147, 0.7196, 0.7295], ["Ta", 0.757, 0.7115, 0.8615], ["Ta", 0.3574, 0.8866, 0.7449], ["O", 0.6833, 0.2332, 0.9148], ["O", 0.5417, 0.4934, 0.6488], ["Ta", 0.1899, 0.27, 0.8691], ["O", 0.2274, 0.1449, 0.8519], ["O", 0.9935, 0.5901, 0.7653], ["Ta", 0.9468, 0.0739, 0.6788], ["O", 0.5039, 0.5437, 0.9572], ["O", 0.5203, 0.0111, 0.6507], ["O", 0.8065, 0.8919, 0.6888], ["O", 0.5816, 0.5767, 0.847], ["O", 0.1984, 0.3592, 0.9599], ["O", 0.2899, 0.6424, 0.9613], ["O", 0.229, 0.5626, 0.9115], ["Ta", 0.1361, 0.648, 0.9382], ["O", 0.7215, 0.1372, 0.848], ["O", 0.5581, 0.3221, 0.7988], ["Ta", 0.2792, 0.7666, 0.8205], ["Ta", 0.1334, 0.2615, 0.7937], ["O", 0.3105, 0.363, 0.9056], ["Ta", 0.1758, 0.9388, 0.6849], ["Ta", 0.6694, 0.9608, 0.8323], ["O", 0.689, 0.8458, 0.8591], ["Ta", 0.098, 0.9559, 0.829], ["O", 0.767, 0.785, 0.7491], ["O", 0.7564, 0.5704, 0.7796], ["O", 0.0845, 0.2678, 0.8336], ["O", 0.7976, 0.9285, 0.9196], ["O", 0.2875, 0.6223, 0.6512], ["O", 0.2658, 0.8088, 0.9148], ["Ta", 0.661, 0.2696, 0.8237], ["O", 0.9472, 0.2787, 0.9118], ["O", 0.535, 0.3871, 0.7444], ["O", 0.5342, 0.9556, 0.8889], ["O", 0.6714, 0.329, 0.8641], ["Ta", 0.687, 0.5842, 0.7441], ["O", 0.1349, 0.3212, 0.653], ["O", 0.7946, 0.6964, 0.9605], ["Ta", 0.394, 0.7697, 0.8965], ["O", 0.7586, 0.3023, 0.7445], ["O", 0.9804, 0.2147, 0.708], ["O", 0.0135, 0.0542, 0.9604]]}, "structure_after_r2scan": {"lattice_angstrom": [[9.567, 5.524, 0.0], [-9.567, 5.524, 0.0], [0.0, 0.0, 45.993]], "sites_fractional": [["Ga", 0.0019, 0.4973, 0.6117], ["Ga", 0.1699, 0.8343, 0.607], ["Ga", 0.9991, 0.001, 0.6093], ["Ga", 0.1673, 0.3315, 0.61], ["Ga", 0.3312, 0.6638, 0.6119], ["Ga", 0.3372, 0.167, 0.6093], ["Ga", 0.5033, 0.4983, 0.6083], ["Ga", 0.6624, 0.8287, 0.6092], ["Ga", 0.5014, 0.9999, 0.6096], ["Ga", 0.6683, 0.333, 0.6086], ["Ga", 0.8356, 0.6663, 0.6082], ["Ga", 0.834, 0.1691, 0.6086], ["N", 0.1667, 0.6646, 0.5962], ["N", 0.3373, 0.0021, 0.5951], ["N", 0.1683, 0.1659, 0.5965], ["N", 0.3353, 0.4994, 0.5967], ["N", 0.496, 0.8299, 0.5967], ["N", 0.502, 0.3328, 0.5947], ["N", 0.6688, 0.6661, 0.5947], ["N", 0.8302, 0.9979, 0.5964], ["N", 0.6659, 0.1659, 0.5946], ["N", 0.8377, 0.5, 0.5964], ["N", 0.0014, 0.8354, 0.5959], ["N", 0.0032, 0.3333, 0.5956], ["Ga", 0.1667, 0.6654, 0.5539], ["Ga", 0.3348, 0.0011, 0.5532], ["Ga", 0.1672, 0.1671, 0.5538], ["Ga", 0.3335, 0.5002, 0.554], ["Ga", 0.4987, 0.8326, 0.554], ["Ga", 0.5004, 0.3333, 0.553], ["Ga", 0.6668, 0.6666, 0.553], ["Ga", 0.8325, 0.9997, 0.5537], ["Ga", 0.6662, 0.1664, 0.5531], ["Ga", 0.8345, 0.4997, 0.5538], ["Ga", 1.0, 0.8338, 0.5533], ["Ga", 0.0007, 0.3339, 0.5536], ["N", 0.0, 0.5, 0.5397], ["N", 0.1667, 0.8333, 0.5397], ["N", 0.0, 0.0, 0.5397], ["N", 0.1667, 0.3333, 0.5397], ["N", 0.3333, 0.6667, 0.5397], ["N", 0.3333, 0.1667, 0.5397], ["N", 0.5, 0.5, 0.5397], ["N", 0.6667, 0.8333, 0.5397], ["N", 0.5, 0.0, 0.5397], ["N", 0.6667, 0.3333, 0.5397], ["N", 0.8333, 0.6667, 0.5397], ["N", 0.8333, 0.1667, 0.5397], ["Ga", 0.0, 0.5, 0.4971], ["Ga", 0.1667, 0.8333, 0.4971], ["Ga", 0.0, 0.0, 0.4971], ["Ga", 0.1667, 0.3333, 0.4971], ["Ga", 0.3333, 0.6667, 0.4971], ["Ga", 0.3333, 0.1667, 0.4971], ["Ga", 0.5, 0.5, 0.4971], ["Ga", 0.6667, 0.8333, 0.4971], ["Ga", 0.5, 0.0, 0.4971], ["Ga", 0.6667, 0.3333, 0.4971], ["Ga", 0.8333, 0.6667, 0.4971], ["Ga", 0.8333, 0.1667, 0.4971], ["N", 0.1667, 0.6667, 0.4832], ["N", 0.3333, 1.0, 0.4832], ["N", 0.1667, 0.1667, 0.4832], ["N", 0.3333, 0.5, 0.4832], ["N", 0.5, 0.8333, 0.4832], ["N", 0.5, 0.3333, 0.4832], ["N", 0.6667, 0.6667, 0.4832], ["N", 0.8333, 1.0, 0.4832], ["N", 0.6667, 0.1667, 0.4832], ["N", 0.8333, 0.5, 0.4832], ["N", 0.0, 0.8333, 0.4832], ["N", 1.0, 0.3333, 0.4832], ["Ga", 0.1667, 0.6667, 0.4406], ["Ga", 0.3333, 1.0, 0.4406], ["Ga", 0.1667, 0.1667, 0.4406], ["Ga", 0.3333, 0.5, 0.4406], ["Ga", 0.5, 0.8333, 0.4406], ["Ga", 0.5, 0.3333, 0.4406], ["Ga", 0.6667, 0.6667, 0.4406], ["Ga", 0.8333, 1.0, 0.4406], ["Ga", 0.6667, 0.1667, 0.4406], ["Ga", 0.8333, 0.5, 0.4406], ["Ga", 0.0, 0.8333, 0.4406], ["Ga", 1.0, 0.3333, 0.4406], ["N", 0.0, 0.5, 0.4267], ["N", 0.1667, 0.8333, 0.4267], ["N", 0.0, 0.0, 0.4267], ["N", 0.1667, 0.3333, 0.4267], ["N", 0.3333, 0.6667, 0.4267], ["N", 0.3333, 0.1667, 0.4267], ["N", 0.5, 0.5, 0.4267], ["N", 0.6667, 0.8333, 0.4267], ["N", 0.5, 0.0, 0.4267], ["N", 0.6667, 0.3333, 0.4267], ["N", 0.8333, 0.6667, 0.4267], ["N", 0.8333, 0.1667, 0.4267], ["Ga", 0.0, 0.5, 0.3842], ["Ga", 0.1667, 0.8333, 0.3842], ["Ga", 0.0, 0.0, 0.3842], ["Ga", 0.1667, 0.3333, 0.3842], ["Ga", 0.3333, 0.6667, 0.3842], ["Ga", 0.3333, 0.1667, 0.3842], ["Ga", 0.5, 0.5, 0.3842], ["Ga", 0.6667, 0.8333, 0.3842], ["Ga", 0.5, 0.0, 0.3842], ["Ga", 0.6667, 0.3333, 0.3842], ["Ga", 0.8333, 0.6667, 0.3842], ["Ga", 0.8333, 0.1667, 0.3842], ["N", 0.1667, 0.6667, 0.3702], ["N", 0.3333, 1.0, 0.3702], ["N", 0.1667, 0.1667, 0.3702], ["N", 0.3333, 0.5, 0.3702], ["N", 0.5, 0.8333, 0.3702], ["N", 0.5, 0.3333, 0.3702], ["N", 0.6667, 0.6667, 0.3702], ["N", 0.8333, 1.0, 0.3702], ["N", 0.6667, 0.1667, 0.3702], ["N", 0.8333, 0.5, 0.3702], ["N", 0.0, 0.8333, 0.3702], ["N", 1.0, 0.3333, 0.3702], ["H", 0.3333, 1.0, 0.3481], ["H", 0.1667, 0.1667, 0.3481], ["H", 0.3333, 0.5, 0.3481], ["H", 0.5, 0.8333, 0.3481], ["H", 0.6667, 0.6667, 0.3481], ["H", 0.6667, 0.1667, 0.3481], ["H", 0.8333, 0.5, 0.3481], ["H", 0.0, 0.8333, 0.3481], ["H", 1.0, 0.3333, 0.3481], ["Ga", 0.9999, 0.497, 0.0033], ["Ga", 0.1599, 0.8273, 0.0006], ["Ga", 0.0008, 0.005, 0.9995], ["Ga", 0.1673, 0.3352, 0.9999], ["Ga", 0.3281, 0.665, 0.0003], ["Ga", 0.3347, 0.1706, 0.001], ["Ga", 0.5003, 0.5042, 0.9988], ["Ga", 0.6616, 0.8332, 0.0025], ["Ga", 0.4966, 0.9986, 0.0013], ["Ga", 0.6697, 0.3371, 0.0015], ["Ga", 0.8296, 0.6713, 0.9992], ["Ga", 0.8327, 0.1655, 0.9997], ["N", 0.1643, 0.6651, 0.0158], ["N", 0.3275, 0.998, 0.0136], ["N", 0.1682, 0.1691, 0.014], ["N", 0.3342, 0.5012, 0.014], ["N", 0.4933, 0.8325, 0.0146], ["N", 0.5032, 0.3393, 0.014], ["N", 0.6633, 0.6664, 0.0149], ["N", 0.8321, 0.0001, 0.014], ["N", 0.6664, 0.1666, 0.0142], ["N", 0.8346, 0.506, 0.0137], ["N", 0.9972, 0.8366, 0.0132], ["N", 0.9993, 0.3287, 0.015], ["Ga", 0.1671, 0.6669, 0.0572], ["Ga", 0.3322, 0.9995, 0.0563], ["Ga", 0.1668, 0.1672, 0.0563], ["Ga", 0.3339, 0.5002, 0.0562], ["Ga", 0.4985, 0.8328, 0.0568], ["Ga", 0.5006, 0.3351, 0.0564], ["Ga", 0.6659, 0.6658, 0.0566], ["Ga", 0.8337, 0.0005, 0.0564], ["Ga", 0.6671, 0.1665, 0.0565], ["Ga", 0.8334, 0.5015, 0.0564], ["Ga", 0.9993, 0.8338, 0.056], ["Ga", 0.0002, 0.332, 0.0569], ["N", 0.0, 0.5, 0.0704], ["N", 0.1667, 0.8333, 0.0704], ["N", 0.0, 0.0, 0.0704], ["N", 0.1667, 0.3333, 0.0704], ["N", 0.3333, 0.6667, 0.0704], ["N", 0.3333, 0.1667, 0.0704], ["N", 0.5, 0.5, 0.0704], ["N", 0.6667, 0.8333, 0.0704], ["N", 0.5, 0.0, 0.0704], ["N", 0.6667, 0.3333, 0.0704], ["N", 0.8333, 0.6667, 0.0704], ["N", 0.8333, 0.1667, 0.0704], ["Ga", 0.0, 0.5, 0.1129], ["Ga", 0.1667, 0.8333, 0.1129], ["Ga", 0.0, 0.0, 0.1129], ["Ga", 0.1667, 0.3333, 0.1129], ["Ga", 0.3333, 0.6667, 0.1129], ["Ga", 0.3333, 0.1667, 0.1129], ["Ga", 0.5, 0.5, 0.1129], ["Ga", 0.6667, 0.8333, 0.1129], ["Ga", 0.5, 0.0, 0.1129], ["Ga", 0.6667, 0.3333, 0.1129], ["Ga", 0.8333, 0.6667, 0.1129], ["Ga", 0.8333, 0.1667, 0.1129], ["N", 0.1667, 0.6667, 0.1269], ["N", 0.3333, 1.0, 0.1269], ["N", 0.1667, 0.1667, 0.1269], ["N", 0.3333, 0.5, 0.1269], ["N", 0.5, 0.8333, 0.1269], ["N", 0.5, 0.3333, 0.1269], ["N", 0.6667, 0.6667, 0.1269], ["N", 0.8333, 1.0, 0.1269], ["N", 0.6667, 0.1667, 0.1269], ["N", 0.8333, 0.5, 0.1269], ["N", 0.0, 0.8333, 0.1269], ["N", 1.0, 0.3333, 0.1269], ["Ga", 0.1667, 0.6667, 0.1694], ["Ga", 0.3333, 1.0, 0.1694], ["Ga", 0.1667, 0.1667, 0.1694], ["Ga", 0.3333, 0.5, 0.1694], ["Ga", 0.5, 0.8333, 0.1694], ["Ga", 0.5, 0.3333, 0.1694], ["Ga", 0.6667, 0.6667, 0.1694], ["Ga", 0.8333, 1.0, 0.1694], ["Ga", 0.6667, 0.1667, 0.1694], ["Ga", 0.8333, 0.5, 0.1694], ["Ga", 0.0, 0.8333, 0.1694], ["Ga", 1.0, 0.3333, 0.1694], ["N", 0.0, 0.5, 0.1833], ["N", 0.1667, 0.8333, 0.1833], ["N", 0.0, 0.0, 0.1833], ["N", 0.1667, 0.3333, 0.1833], ["N", 0.3333, 0.6667, 0.1833], ["N", 0.3333, 0.1667, 0.1833], ["N", 0.5, 0.5, 0.1833], ["N", 0.6667, 0.8333, 0.1833], ["N", 0.5, 0.0, 0.1833], ["N", 0.6667, 0.3333, 0.1833], ["N", 0.8333, 0.6667, 0.1833], ["N", 0.8333, 0.1667, 0.1833], ["Ga", 0.0, 0.5, 0.2259], ["Ga", 0.1667, 0.8333, 0.2259], ["Ga", 0.0, 0.0, 0.2259], ["Ga", 0.1667, 0.3333, 0.2259], ["Ga", 0.3333, 0.6667, 0.2259], ["Ga", 0.3333, 0.1667, 0.2259], ["Ga", 0.5, 0.5, 0.2259], ["Ga", 0.6667, 0.8333, 0.2259], ["Ga", 0.5, 0.0, 0.2259], ["Ga", 0.6667, 0.3333, 0.2259], ["Ga", 0.8333, 0.6667, 0.2259], ["Ga", 0.8333, 0.1667, 0.2259], ["N", 0.1667, 0.6667, 0.2398], ["N", 0.3333, 1.0, 0.2398], ["N", 0.1667, 0.1667, 0.2398], ["N", 0.3333, 0.5, 0.2398], ["N", 0.5, 0.8333, 0.2398], ["N", 0.5, 0.3333, 0.2398], ["N", 0.6667, 0.6667, 0.2398], ["N", 0.8333, 1.0, 0.2398], ["N", 0.6667, 0.1667, 0.2398], ["N", 0.8333, 0.5, 0.2398], ["N", 0.0, 0.8333, 0.2398], ["N", 1.0, 0.3333, 0.2398], ["H", 0.3333, 1.0, 0.262], ["H", 0.1667, 0.1667, 0.262], ["H", 0.3333, 0.5, 0.262], ["H", 0.5, 0.8333, 0.262], ["H", 0.6667, 0.6667, 0.262], ["H", 0.6667, 0.1667, 0.262], ["H", 0.8333, 0.5, 0.262], ["H", 0.0, 0.8333, 0.262], ["H", 1.0, 0.3333, 0.262], ["O", 0.7376, 0.6597, 0.9013], ["Ta", 0.5526, 0.1194, 0.879], ["Ta", 0.8677, 0.1813, 0.7355], ["O", 0.9964, 0.4636, 0.9641], ["O", 0.0707, 0.6955, 0.6961], ["O", 0.2844, 0.8303, 0.7842], ["Ta", 0.9333, 0.0923, 0.9299], ["O", 0.3124, 0.6002, 0.8072], ["O", 0.6606, 0.3234, 0.6487], ["O", 0.0154, 0.4091, 0.7105], ["O", 0.9452, 0.8708, 0.8527], ["O", 0.5331, 0.5959, 0.7484], ["O", 0.8455, 0.1732, 0.9592], ["Ta", 0.6652, 0.1597, 0.6695], ["O", 0.218, 0.872, 0.8399], ["O", 0.8412, 0.6025, 0.8427], ["O", 0.8274, 0.6716, 0.6486], ["O", 0.584, 0.7037, 0.802], ["Ta", 0.8575, 0.3423, 0.9334], ["O", 0.1143, 0.7597, 0.9631], ["O", 0.5664, 0.2273, 0.696], ["Ta", 0.5844, 0.221, 0.7619], ["O", 0.3555, 0.9036, 0.7051], ["Ta", 0.5083, 0.1682, 0.9427], ["O", 0.6827, 0.3248, 0.9611], ["O", 0.3551, 0.2916, 0.7009], ["O", 0.3347, 0.704, 0.8601], ["O", 0.4897, 0.664, 0.9145], ["O", 0.4309, 0.0568, 0.7502], ["Ta", 0.4223, 0.5292, 0.8234], ["O", 0.9926, 0.2369, 0.7694], ["O", 0.8446, 0.5628, 0.7236], ["Ta", 0.9234, 0.5746, 0.8078], ["O", 0.9556, 0.5247, 0.9163], ["O", 0.0915, 0.6072, 0.8251], ["O", 0.3803, 0.2002, 0.9621], ["O", 0.5113, 0.8255, 0.7519], ["O", 0.4887, 0.0132, 0.9611], ["O", 0.7367, 0.1147, 0.7015], ["Ta", 0.3236, 0.4715, 0.9336], ["O", 0.7725, 0.001, 0.747], ["O", 0.1954, 0.8618, 0.646], ["Ta", 0.4963, 0.3231, 0.6739], ["O", 0.6394, 0.1245, 0.7909], ["O", 0.7819, 0.9541, 0.7992], ["O", 0.2987, 0.5054, 0.7046], ["O", 0.6341, 0.8229, 0.9636], ["O", 0.1215, 0.0689, 0.7957], ["O", 0.022, 0.4885, 0.6511], ["Ta", 0.6751, 0.7216, 0.937], ["O", 0.0052, 0.7837, 0.8021], ["O", 0.8205, 0.1898, 0.6472], ["Ta", 0.6693, 0.8163, 0.769], ["Ta", 0.6866, 0.672, 0.6693], ["O", 0.3415, 0.3624, 0.8039], ["O", 0.3659, 0.1899, 0.6488], ["O", 0.4901, 0.8728, 0.8212], ["O", 0.3111, 0.4451, 0.8565], ["O", 0.0506, 0.1285, 0.8965], ["O", 0.4196, 0.1185, 0.9056], ["O", 0.1186, 0.9757, 0.7007], ["O", 0.6012, 0.527, 0.6995], ["O", 0.8345, 0.3796, 0.8158], ["Ta", 0.1641, 0.478, 0.6718], ["O", 0.6303, 0.7772, 0.6481], ["O", 0.2485, 0.3291, 0.7546], ["O", 0.4678, 0.0883, 0.8434], ["Ta", 0.3839, 0.4336, 0.7284], ["Ta", 0.0168, 0.559, 0.7298], ["O", 0.9901, 0.0169, 0.6493], ["O", 0.2144, 0.6781, 0.7363], ["Ta", 0.7583, 0.6939, 0.8618], ["Ta", 0.3646, 0.8547, 0.7472], ["O", 0.6775, 0.2158, 0.9156], ["O", 0.5353, 0.4923, 0.648], ["Ta", 0.1859, 0.2507, 0.8685], ["O", 0.2235, 0.1245, 0.8527], ["O", 0.9917, 0.5433, 0.7694], ["Ta", 0.9707, 0.0002, 0.6885], ["O", 0.4996, 0.5299, 0.9575], ["O", 0.5225, 0.0102, 0.6497], ["O", 0.8065, 0.8306, 0.6947], ["O", 0.584, 0.5606, 0.8465], ["O", 0.1926, 0.3477, 0.9601], ["O", 0.2868, 0.6355, 0.9611], ["O", 0.2228, 0.5457, 0.9121], ["Ta", 0.1306, 0.6371, 0.9381], ["O", 0.7128, 0.1087, 0.8488], ["O", 0.553, 0.2913, 0.7982], ["Ta", 0.2811, 0.7493, 0.8216], ["Ta", 0.1399, 0.243, 0.7927], ["O", 0.3054, 0.3444, 0.9057], ["Ta", 0.198, 0.8706, 0.6852], ["Ta", 0.6716, 0.9395, 0.8313], ["O", 0.6886, 0.828, 0.8591], ["Ta", 0.0966, 0.9326, 0.8278], ["O", 0.791, 0.7654, 0.7527], ["O", 0.7589, 0.5413, 0.7819], ["O", 0.086, 0.2487, 0.8319], ["O", 0.7927, 0.9161, 0.92], ["O", 0.3026, 0.6315, 0.6517], ["O", 0.2543, 0.7903, 0.9131], ["Ta", 0.6505, 0.2392, 0.8242], ["O", 0.9445, 0.2683, 0.912], ["O", 0.5467, 0.3673, 0.7453], ["O", 0.5294, 0.9365, 0.8918], ["O", 0.6672, 0.3049, 0.8644], ["Ta", 0.7026, 0.5628, 0.7461], ["O", 0.1663, 0.3386, 0.6507], ["O", 0.7909, 0.6869, 0.9606], ["Ta", 0.3881, 0.7507, 0.8973], ["O", 0.7652, 0.2779, 0.7454], ["O", 0.9947, 0.1557, 0.7083], ["O", 0.01, 0.0433, 0.9602]]}, "definitions": "The barrier for holes is the channel's valence edge less the insulator's, and that for electrons is the insulator's conduction edge less the channel's. By our own rule, the glass's valence edge passes over one filled level for every 20 anions, which in oxides usually puts it 0.2 to 0.7 eV under the highest, and with nitrogen can put it further. Its conduction edge passes over up to as many empty levels that are spread over fewer than ten atoms.", "notes_on_the_results": {"known_limit": "Against 12 measured cases on GaN and SiC, ten of this method's conduction edges were within about 0.8 eV, as often high as low. MgO's was about 3 eV too low, and that of an oxide of Al and Ti 1.5 eV too high. So a change in the barrier for electrons between insulators was no better than predicting none. "}, "run_times": ["r²SCAN and HSE06 on the channel's crystal (4 atoms): 11 s on 16 vCPUs (Intel Xeon).", "melt, quench and vibrations of the glass with PET-MAD, 6 runs (98 atoms): 900 to 1,981 s each on 4 vCPUs (AMD EPYC, Intel Xeon).", "r²SCAN relaxation of the glass in the DFT code, 6 runs (98 atoms): 135 to 507 s each on 16 vCPUs (AMD EPYC, Intel Xeon).", "levels of the glass in the DFT code, once with HSE06 and twice with dielectric-dependent PBE0, 6 runs (98 atoms): 205 to 414 s each on 16 vCPUs (AMD EPYC).", "melt and quench of the insulator on the channel with PET-MAD, 10 runs (282 atoms): 647 to 1,406 s each on 16 vCPUs (AMD EPYC, Intel Xeon).", "r²SCAN relaxation of the stack in the DFT code, 10 runs (372 atoms): 353 to 814 s each on 16 vCPUs (AMD EPYC, Intel Xeon)."]}